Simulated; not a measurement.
{"formula": "Ba2YMnTe5", "space_group": "Cmc2_1", "property": "band gap", "method": {"name": "HSE06, without phonons or spin–orbit coupling", "program": "dft", "known_error": "In our tests HSE06 and r²SCAN disagreed on which magnets are half-metals, as on Co₂MnSi and Co₂FeSi, and we have no test of one spin's gap against measurement."}, "notes": ["HSE06 exaggerates a metal's splitting of the spins, and can make a half-metal of one that really has no such gap, or no moments.", "The calculation keeps the crystal's symmetry, so it could miss a gap that needs orbitals or charges to order, or atoms to pair.", "The remaining notes are on the crystal's structure and ground state.", "r²SCAN+rVV10 can give a metal moments that are too large, or that the real one lacks, and can choose the wrong order."], "structure": {"cell": {"a": 4.552, "b": 19.727, "c": 14.041}, "sites": [["Ba", "4a", 0, 0.1222, 0], ["Ba", "4a", 0, 0.1248, 0.3576], ["Y", "4a", 0, 0.1965, 0.6918], ["Mn", "4a", 0, 0.4412, 0.0926], ["Te", "4a", 0, 0.0345, 0.6892], ["Te", "4a", 0, 0.3048, 0.337], ["Te", "4a", 0, 0.3097, 0.0373], ["Te", "4a", 0, 0.3477, 0.6784], ["Te", "4a", 0, 0.5002, 0.9256]], "relaxed_in": "r²SCAN+rVV10", "starting_structure": "a calculated one from the Alexandria database"}, "values": {"band_gap_eV": 0.0, "gap_of_one_spin_eV": 1.86}, "ground_state": {"method": "r²SCAN+rVV10", "program": "dft", "energy_above_hull_meV_per_atom": 41, "band_gap_eV": 0.0, "band_gap_with_spin_orbit_eV": 0.0, "magnetic_order": "ferromagnetic"}, "notes_on_the_results": {"notes": ["It is a half-metal in HSE06: the minority spin has a gap of 1.86 eV, with the Fermi level about 0.1 eV above the gap's lower edge.", "In r²SCAN+rVV10 it is a half-metal too."]}, "run_times": {"this_property": ["HSE06 single point with band energies, 2 runs (18 atoms, 24 k-points, bands at 8 k-points, spin-polarised): 2.0 to 2.2 min each on 32 vCPUs (AMD EPYC).", "PBEsol+U single point, 2 runs (18 atoms, 5 k-points, spin-polarised): 13 s each on 4 vCPUs (AMD EPYC).", "PBEsol+U search for the lowest filling of the orbitals (18 atoms, 5 k-points, spin-polarised, light settings): 21 s on 4 vCPUs (AMD EPYC).", "Together these used 2.3 vCPU-hours."]}}